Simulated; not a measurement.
{"formula": "RhIr(BO3)2", "space_group": "R-3", "property": "refractive index and optical absorption", "method": {"name": "r²SCAN by independent particles, moved to HSE06's gap, without excitons, local fields, phonons or spin–orbit coupling", "program": "dft", "known_error": "In our tests on 54 crystals with direct gaps over 1.2 eV, it missed the refractive index measured below the gap by 3% on average, while Abbe numbers were about a quarter too high, and absorption near the edge was often only half the measured."}, "notes": ["If p, d or f levels of Ir form a band edge, spin–orbit coupling mixes them, which can brighten a weak or forbidden transition, though not one that parity forbids.", "If this gap lies between the filled and the empty d levels of Ir and Rh, excitations within that shell can absorb light far below it.", "The onsets share the error of HSE06's gap. In our tests on 13 compounds of Ru, Rh or Os without moments, to which it gave under 2.3 eV, HSE06's gap was always wider than the measured one, by 0.35 eV on average.", "Coordinates of k are in the reciprocal axes of the conventional cell.", "The remaining notes are on the crystal's structure and ground state.", "In our tests on compounds of Rh, Ir, Pd, Pt or Au with oxygen or a halogen, the gap in r²SCAN was typically 30 to 50% narrower than HSE06's, which may itself be too wide."], "caution": "Some of these results are doubtful; see the notes after them.", "structure": {"cell": {"a": 4.669, "c": 14.492}, "sites": [["Rh", "3a", 0, 0, 0], ["Ir", "3b", 0, 0, 0.5], ["B", "6c", 0, 0, 0.2503], ["O", "18f", 0.0006, 0.2943, 0.25]], "relaxed_in": "r²SCAN", "starting_structure": "a calculated one from the Open Quantum Materials Database"}, "values": {"refractive_index_at_long_wavelengths": 2.41, "electronic_permittivity": 5.79, "refractive_index_at_589_nm": 2.58, "refractive_index_at_589_nm_by_polarisation": {"across c": 2.61, "along c": 2.52}, "birefringence_at_long_wavelengths": 0.086, "birefringence_at_589_nm": 0.093, "abbe_number": 8.4, "onset_of_direct_absorption_at_1_per_μm_eV": 3.04, "onset_above_band_gap_eV": 0.03, "onset_of_direct_absorption_at_10_per_μm_eV": 3.12, "direct_absorption_at_589_nm_per_μm": 0, "efficiency_of_an_ideal_solar_cell_0.5_μm_thick_by_direct_absorption_percent": 4.1}, "ground_state": {"method": "r²SCAN", "program": "dft", "energy_above_hull_meV_per_atom": 46, "magnetic_order": "none"}, "notes_on_the_results": {"notes": ["Every transition is moved up by 1.35 eV, which makes the least direct gap 3.04 eV, as in HSE06. The band gap in HSE06 is 3.01 eV, and without phonons nothing is absorbed between the two.", "The transition across r²SCAN's least direct gap, at the zone-boundary point k = (0, 0.5, 1), is forbidden or nearly so: its Kane energy 2|p|²/m is under 0.01 eV. The first transition at that point whose mean Kane energy is 1 eV or more lies 2.86 eV higher. But absorption is strong just above that gap, so the transition across the least direct gap doesn't describe the edge.", "Up to 10 eV, the mean ε₂, smoothed by 0.1 eV, has 6 peaks, of which the lowest in energy and the most prominent are 6.6 at 3.4 eV, 6.6 at 4.0 eV, 3.8 at 4.9 eV and 5.8 at 8.3 eV.", "Sunlight (AM1.5G) offers 1.8 mA/cm² above the band gap of 3.01 eV, of which a film 500 nm thick on a mirror, with no reflection at its front, absorbs 1.6. With only the radiative loss of a perfect absorber with that gap, a film's efficiency would be 4.1%.", "Spin–orbit coupling, which is left out, narrows the least direct gap by 0.13 eV, and may move the onsets by as much."]}, "run_times": {"this_property": ["HSE06 single point with band energies (10 atoms, 100 k-points, bands at 4 k-points): 13 s on 16 vCPUs (AMD EPYC).", "r²SCAN single point with independent-particle optics (10 atoms, 196 k-points, 72 bands, k·p interpolation between the k-points): 25 s on 4 vCPUs (AMD EPYC).", "r²SCAN single point with independent-particle optics (10 atoms, 196 k-points, 1 k-point for the optics, 24 empty bands): 9 s on 4 vCPUs (AMD EPYC).", "Together these used 5.7 vCPU-minutes."]}}